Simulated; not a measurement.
{"formula": "MgMnAu4Al2", "space_group": "R-3m", "property": "electric field gradients and quadrupole couplings", "method": {"name": "r²SCAN", "program": "dft", "known_error": "These runs use the DFT code's usual PAW data, as the ground state did."}, "notes": ["The gradients are for atoms at rest. Vzz is the tensor's principal value of largest size. A coupling is the size of eQVzz/h, for the isotope's tabulated quadrupole moment Q (Stone, IAEA, INDC(NDS)-0833, 2021). A site's number counts its element's sites in the structure's order.", "Spin–orbit coupling is left out, which can move the gradients at and beside Au. In our tests it moved some heavy elements' by next to nothing, and Bi's in Bi₂Se₃ by over half.", "The gradients are those of the magnetic state, whose order, uneven filling of the orbitals or slight distortion can give a site a gradient or an asymmetry that the structure's symmetry forbids. Where it makes a site's atoms differ, the largest is given. An NQR line leaves out the hyperfine field of that order, which would split it.", "The remaining notes are on the crystal's structure and ground state.", "r²SCAN can give a metal moments that are too large, or that the real one lacks, and can choose the wrong order."], "caution": "Some of these results are doubtful; see the notes after them.", "structure": {"cell": {"a": 4.524, "c": 22.165}, "sites": [["Mg", "3a", 0, 0, 0], ["Mn", "3b", 0, 0, 0.5], ["Au", "6c", 0, 0, 0.1253], ["Au", "6c", 0, 0, 0.3757], ["Al", "6c", 0, 0, 0.2489]], "relaxed_in": "r²SCAN", "starting_structure": "a calculated one from the Alexandria database"}, "values": {"sites": {"Mg": {"Vzz_1e21_V_per_m2": 0.12, "asymmetry": 0.0, "isotope": "25Mg", "quadrupole_coupling_size_MHz": 0.596, "highest_NQR_line_MHz": 0.179}, "Mn": {"Vzz_1e21_V_per_m2": null}, "Au1": {"Vzz_1e21_V_per_m2": 6.36, "asymmetry": 0.0, "Vzz_axis": "along c (along its bonds to Al and Mg)", "isotope": "197Au", "quadrupole_coupling_size_MHz": 84.2, "highest_NQR_line_MHz": 42.1}, "Au2": {"Vzz_1e21_V_per_m2": -4.83, "asymmetry": 0.0, "Vzz_axis": "along c (along its bonds to Al and Mn)", "isotope": "197Au", "quadrupole_coupling_size_MHz": 63.8, "highest_NQR_line_MHz": 31.9}, "Al": {"Vzz_1e21_V_per_m2": 0.1, "asymmetry": 0.0, "isotope": "27Al", "quadrupole_coupling_size_MHz": 0.34, "highest_NQR_line_MHz": 0.102}}}, "ground_state": {"method": "r²SCAN", "program": "dft", "energy_above_hull_meV_per_atom": 29, "magnetic_order": "antiferromagnetic"}, "notes_on_the_results": {"notes": ["In 10²¹ V/m², Vzz comes out as −0.1 (asymmetry 0.00) at Mn. That isn't given as a value, since it changes much with the k-points.", "At Au2, a coarser mesh of k-points changes the gradient by 17%.", "By Löwdin's projections in the DFT code, Au1's d orbitals hold 9.67 electrons, and dxy + dx²−y² − (dxz + dyz)/2 − dz² is −0.01, with z along the axis of Vzz; Au2's d orbitals hold 9.70 electrons, and dxy + dx²−y² − (dxz + dyz)/2 − dz² is +0.01, with z along the axis of Vzz. These counts move charge from anions to cations, so they compare only between sites with like neighbours, and to about 0.03 electron. A positive imbalance makes Vzz more positive, but uneven p orbitals, which aren't counted, often outweigh it.", "The gradient at Au1 and Au2 is less sure than the known error says. Those of linear gold(I) were 11 to 38% too small, and those of square-planar gold(III) up to 1.9 mm/s off, most of all where the measured one is near zero.", "At Mg and Al, a coarser mesh of k-points may change the gradient by up to a quarter, or by 0.04 × 10²¹ V/m² where it is small."]}, "run_times": {"this_property": ["r²SCAN single point with electric field gradients, 3 runs (16 atoms, 784 k-points, spin-polarised): 44 s to 1.9 min each on 16 vCPUs (Intel Xeon), summing to 3.7 min.", "r²SCAN search for the lowest filling of the orbitals with electric field gradients (16 atoms, 784 k-points, spin-polarised): 2.9 min on 16 vCPUs (Intel Xeon).", "r²SCAN single point with electric field gradients on a coarser k-mesh as a check (16 atoms, 432 k-points, spin-polarised): 5.7 min on 4 vCPUs (Intel Xeon).", "r²SCAN single point (16 atoms, 432 k-points, spin-polarised): 24 s on 16 vCPUs (AMD EPYC).", "Together these used 2.2 vCPU-hours."]}}